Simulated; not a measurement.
{"formula": "BaIrO3", "space_group": "C2/c", "property": "dielectric response", "method": {"name": "PBEsol+U (U = 2.5 eV on Ir) perturbation theory, at 0 K", "program": "dft", "known_error": "In our tests of PBEsol on magnetic insulators, nearly all with a U, the electronic permittivity was typically 17% above the measured one (17 crystals, whose mean errors ran from 5 to 40%), and the static one typically 15% off, mostly too high, and at worst by about 43% (19, many measured at room temperature), but no tested crystal had a moment on a 4d or 5d metal."}, "notes": ["HSE06, or a U, can also open a gap in a crystal that is really a metal, and an insulator's response then doesn't apply to it.", "The remaining notes are on the crystal's structure and ground state.", "The measured crystal that matches it was made under high pressure, and may be only metastable at normal pressure.", "A real form can lie above another if it is made at high pressure or temperature. DFT can also misrank two forms, as r²SCAN puts rutile above anatase, and hcp Co above bcc.", "Without a U, r²SCAN can turn an insulating oxide or halide with moments into a metal.", "The magnetic orders were compared without spin–orbit coupling, which is strong on Ir, and can change which is lowest.", "r²SCAN can give a metal moments that are too large, or that the real one lacks, and can choose the wrong order."], "caution": "Some of these results are doubtful; see the notes after them.", "structure": {"cell": {"a": 5.76, "b": 9.903, "c": 14.415, "beta": 91.91}, "sites": [["Ba", "4e", 0, 0.0039, 0.25], ["Ba", "8f", 0.0099, 0.3335, 0.5937], ["Ir", "4a", 0, 0, 0], ["Ir", "8f", 0.0102, 0.335, 0.1546], ["O", "4e", 0, 0.4858, 0.25], ["O", "8f", 0.0465, 0.1551, 0.0872], ["O", "8f", 0.2021, 0.0888, 0.9076], ["O", "8f", 0.2197, 0.4098, 0.4428], ["O", "8f", 0.2765, 0.2367, 0.7425]], "relaxed_in": "r²SCAN", "starting_structure": "a measured one from the Crystallography Open Database"}, "values": {"static_permittivity": null, "electronic_permittivity": null, "ionic_permittivity": null, "refractive_index": null, "principal_refractive_indices": null, "birefringence": null, "reflectance_below_the_gap": null, "electronic_polarisability_Å3_per_formula_unit": null, "static_permittivity_tensor": null, "electronic_permittivity_tensor": null, "born_charges_e": null, "infrared_active_frequencies_cm-1": null, "permittivity_that_each_adds": null, "other_optical_frequencies_cm-1": null, "highest_polar_longitudinal_frequency_cm-1": null}, "ground_state": {"method": "r²SCAN", "program": "dft", "energy_above_hull_meV_per_atom": 36, "magnetic_order": "ferromagnetic"}, "notes_on_the_results": {"notes": ["No permittivity is given. In r²SCAN the gap is under 0.3 eV, so the crystal was relaxed again in PBEsol+U, with a U of 2.5 eV on Ir. These results are for that crystal, and the structure that is given is the one from which it began. The new cell is 2.0% smaller. In PBEsol+U the crystal has no gap, so it screens a steady field completely.", "The crystal has no gap in r²SCAN, and a separate run found one of 0.21 eV in HSE06. That gap is without spin–orbit coupling, which could narrow or close it.", "The remaining notes are on the crystal's structure and ground state.", "The crystal lies 36 meV per atom above another structure of this formula, one from our own calculations in space group Pnma.", "Spin–orbit coupling takes the ground state's largest spin moment from 0.64 to 0.29 μB."]}, "run_times": {"this_property": ["PBEsol+U single point, 6 runs (30 atoms, 24 k-points, spin-polarised): 27 to 38 s each on 4 vCPUs (AMD EPYC), summing to 3.3 min.", "PBEsol+U single point (30 atoms, 252 k-points, spin-polarised): 50 s on 16 vCPUs (AMD EPYC).", "PBEsol+U search for the lowest filling of the orbitals (30 atoms, 9 k-points, spin-polarised, light settings): 2.2 min on 4 vCPUs (AMD EPYC).", "PBEsol+U relaxation (30 atoms, 96 k-points, spin-polarised, 6 steps): 46 s on 16 vCPUs (AMD EPYC).", "PBEsol+U single point with band energies, 2 runs (30 atoms, 252 k-points, spin-polarised): 64 s (bands at 48 k-points) and 1.8 min (bands at 164 k-points) on 16 vCPUs (AMD EPYC).", "Together these used 93 vCPU-minutes."]}}